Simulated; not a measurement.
{"formula": "Y4SbPTe2", "space_group": "P2/m", "property": "orbital make-up of the electronic states", "method": {"name": "r²SCAN+rVV10, with Löwdin's projections of the states", "program": "our DFT code", "known_error": "In our tests on 61 crystals, our DFT code and VASP agreed within 0.05 eV on a centre and 1 point on a share nine times in ten, but another choice of orbitals often changes a share by 10 to 60% of itself, and typically moves a centre by 0.1 eV, or by 0.3 for an early metal's d and 0.7 for a metal's p."}, "notes": ["Our DFT code projects the states on free atoms' orbitals, made orthogonal by Löwdin's method, and our own script averages over energy, so counts and shares are approximate.", "A shell's centre is the mean energy of the middle 80% of its filled states, over all its element's atoms, and its marks are the means around their 10% and 90% points. Its count includes its share of the bonds, so a formally empty shell has one too.", "Energies are from the Fermi level, and states are counted down to −17 eV. A shell may have gaps between its marks, so its centre is a mean and needn't be a level. Weight in a distant band can pull a mark far out, and the centre too.", "Densities of states are of both spins, and are converged to about 5%, except beside narrow peaks and in dips. Those at the Fermi level are averaged over about 0.1 eV, so beside a steep edge they take in its tail.", "The rest of the states lies in shells that aren't named, such as most elements' outer s, or in no orbital, as between the atoms. Most metals' empty p shells aren't projected on, so their neighbours' counts and shares take in part of that weight.", "The d shell of Y is wide enough to take in part of the neighbours' states, so its weight in the filled states and at the Fermi level can be too high.", "These states are calculated without spin–orbit coupling, which would split Sb 5p and Te 5p."], "structure": {"cell": {"a": 7.38, "b": 4.233, "c": 7.464, "beta": 108.95}, "sites": [["Y", "2m", 0.2768, 0, 0.7824], ["Y", "2n", 0.26, 0.5, 0.2271], ["Sb", "1a", 0, 0, 0], ["P", "1e", 0.5, 0.5, 0], ["Te", "1f", 0, 0.5, 0.5], ["Te", "1g", 0.5, 0, 0.5]], "relaxed_in": "r²SCAN+rVV10", "starting_structure": "a calculated one from the Alexandria database"}, "values": {"filled_shells": {"Y 4d": {"electrons_per_atom": 2.1, "centre_eV": null, "lower_mark_eV": null, "upper_mark_eV": -0.4}, "Sb 5s": {"electrons_per_atom": 1.5, "centre_eV": -9.95, "lower_mark_eV": -10.1, "upper_mark_eV": -9.2}, "Sb 5p": {"electrons_per_atom": 3.9, "centre_eV": -2.99, "lower_mark_eV": -4.6, "upper_mark_eV": -2.1}, "P 3p": {"electrons_per_atom": 4.0, "centre_eV": -3.39, "lower_mark_eV": -4.6, "upper_mark_eV": -2.6}, "Te 5s": {"electrons_per_atom": 1.6, "centre_eV": -12.44, "lower_mark_eV": -12.9, "upper_mark_eV": -11.7}, "Te 5p": {"electrons_per_atom": 4.6, "centre_eV": -4.07, "lower_mark_eV": -5.3, "upper_mark_eV": -2.6}}, "states_at_the_fermi_level_per_eV_per_atom": 0.4, "mean_states_per_eV_per_atom_in_ranges_from_the_fermi_level": {"−1.5 to 0 eV": 0.17, "−0.3 to 0 eV": 0.39, "0 to 0.3 eV": 0.35, "0 to 1.5 eV": 0.52}, "shares_at_the_fermi_level_percent": {"Y 4d": 83, "Te 5p": 6, "Sb 5p": 3, "P 3p": 2, "the rest": 6}, "states_at_the_fermi_level_per_eV_per_atom_of_its_element": {"Y 4d": 0.67, "Sb 5s": 0.004, "Sb 5p": 0.088, "P 3p": 0.058, "Te 5s": 0.004, "Te 5p": 0.089}}, "ground_state": {"method": "r²SCAN+rVV10", "program": "our DFT code", "energy_above_hull_meV_per_atom": 29, "magnetic_order": "none"}, "notes_on_the_results": {"notes": ["Part of Y 4d lies far down, among the s bands, which pull its lower mark down to −8.8 eV, and can pull its centre too, which comes out at −3.32 eV, so neither is given as a value.", "Within 1.5 eV of the Fermi level the density of states, per eV and atom and averaged over about 0.1 eV, is highest (0.90) at the upper end of that range. Within 1.5 eV of the Fermi level it is lowest (0.016) at −1.30 eV."]}, "run_times": {"this_property": ["Our DFT code, r²SCAN+rVV10 single point with density of states (8 atoms, 225 k-points, 1,600-point k-mesh for the density of states): 36 s on 16 vCPUs (AMD EPYC)."]}}